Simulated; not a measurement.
{"formula": "Sn3As2P", "space_group": "I4/mmm", "property": "Bader charges", "method": {"name": "r²SCAN, with Bader's analysis of the density", "program": "our DFT code", "known_error": "In our tests on over 100 crystals, our DFT code's and VASP's mean charges of an element differed by 0.01 e in the median, and by about 0.3 e at most, in perchlorates, where our DFT code's match a calculation with all the electrons."}, "notes": ["Sites are numbered by element in the order of the structure's list, and are given only where an element's atoms differ by 0.05 e or more.", "A Bader charge is not an oxidation state: in a salt it's usually smaller, and in an alloy it also counts how the atoms share the space.", "Our own script averages the atoms' charges, and gives any maximum of the density on a bond between two like atoms of a non-metal or metalloid to those atoms.", "Electrons between the atoms, as in an electride, count as an atom's unless the density has a maximum there.", "The values leave out spin–orbit coupling."], "values": {"mean_charges_e": {"Sn": 0.8, "As": -0.74, "P": -0.92}, "charges_of_unlike_sites_e": {"Sn1": 0.84, "Sn2": 0.78}, "mean_basin_volumes_Å3": {"Sn": 21.2, "As": 25.2, "P": 24.3}}, "structure": {"cell": {"a": 4.026, "c": 17.053}, "sites": [["Sn", "2a", 0, 0, 0], ["Sn", "4e", 0, 0, 0.3377], ["As", "4e", 0, 0, 0.1665], ["P", "2b", 0, 0, 0.5]], "relaxed_in": "r²SCAN", "starting_structure": "a calculated one from the Alexandria database"}, "ground_state": {"method": "r²SCAN", "program": "our DFT code", "energy_above_hull_meV_per_atom": 40, "magnetic_order": "none"}, "run_times": {"this_property": ["Our DFT code, r²SCAN single point with Bader charges (6 atoms, 576 k-points): 14 s on 4 vCPUs (AMD EPYC)."]}}